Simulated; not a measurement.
{"material": "amorphous SiO₂/largely crystalline HfO₂ with an oxide layer of 75% Ba and 25% Tb", "family": "dipole layers between amorphous silica and largely crystalline hafnia", "design": {"dopant": "Tb", "codopant": "Ba", "share": 75}, "added_cations_1e14_per_cm2": {"Ba": 5.44, "Tb": 1.81}, "method": "Learned potentials made this structure. NEP89 quenched the two films, and PET-MAD relaxed them, and then, with every mass set to 25 u, melted the middle of the stack at 5000 K, held it at 3200 K for 4.5 ps, cooled it to 1400 K in 9 ps and then to 100 K, and relaxed it. r²SCAN in our DFT code at 500 eV (PAW, Γ point, dipole correction) then relaxed it for up to 12 steps, towards 0.12 eV/Å. Atoms tagged 0 stayed where the potentials put them, and those tagged 2 moved as one body. The undoped stacks' and crystalline oxides' values were calculated beforehand in our DFT code, with the same PAW files. A threshold shift is the vacuum step of a blank, which is the same stack with a layer of HfO₂, less this stack's. The learned potential is poor for open 4f shells, so it melted Y in place of Tb, and only the DFT relaxation tells the two apart. There Tb is trivalent, with its 4f electrons held in the core, so their levels are left out of the gap.", "check_against_measurements": "This method missed its check: for six elements, differences between mean shifts were 0.32 V off, where 0.25 was allowed and predicting no change gives 0.44. That supports a large change's direction, and not its size. The other quantities are unchecked. No measured shift was compared for Ba. No measured shift was compared for Tb.", "limits": "There is no silicon channel, gate metal or fixed charge, and the layer was put at the interface by hand. The potentials have no explicit long-range electrostatics. PET-MAD's energies favour large dipoles more than r²SCAN's do, so it probably exaggerates differences between layers. The slab's free faces can set its gap. The melt's height is fixed by an assumed volume for each oxide, which the added thickness mostly repeats.", "note": "This is one small glass. Its step scatters from glass to glass by 0.6 to 1.2 V, depending on the layer, so only the mean of many is a prediction. A state's shares are as our DFT code divides it among the atoms, and another division would give other shares.", "caution": "Some of these results are doubtful; see the notes after them.", "zero_of_the_shifts": "The blank only adds HfO₂ to HfO₂, which should shift nothing, yet its vacuum step lies 0.26 ± 0.05 V from that of the stack with no layer, for an unknown cause. So the zero of these shifts is unsure by about that much, and those from the blank were mostly more negative than the measured ones.", "threshold_shift_of_all_cells_V": {"mean": -1.059, "standard_error": 0.084, "cells": 127, "mean_from_the_stack_with_no_layer": -0.798}, "r2SCAN": {"vacuum_step_hafnia_less_silica_eV": -0.048, "slab_gap_eV": 3.55, "highest_filled_state_shares": {"Si": 0.0, "O": 0.93, "Hf": 0.05, "Ba": 0.02, "Tb": 0.0}, "lowest_empty_state_shares": {"Si": 0.14, "O": 0.67, "Hf": 0.01, "Ba": 0.15, "Tb": 0.03}, "threshold_shift_V": -1.805, "largest_force_left_eV_per_angstrom": 0.085, "dopants": {"Ba": {"effective_coordination_number": 4.96, "oxygen_bond_angstrom": 2.644, "share_of_its_oxygens_on_Si": 0.58, "share_of_its_oxygens_on_Hf": 0.46}, "Tb": {"effective_coordination_number": 5.32, "oxygen_bond_angstrom": 2.298, "share_of_its_oxygens_on_Si": 0.8, "share_of_its_oxygens_on_Hf": 0.2}}, "Si_O_Si_bridges": 42, "oxygens_on_one_Si": 12, "O_O_bonds": 0}, "structure_from_the_learned_potentials": {"cell_angstrom": [10.5, 10.5, 30.0], "elements": "Si Si Si O O O O O Si O O O O O O O O O Si O Si O O O Si O O O O O Si O Si O O Si Si O Si Si Si O O O Si O O O Si O O Si O Si Si O O O O O O O O Si O O O Si Si O Si Si Hf O O Hf Hf O Hf O O O O O O Hf O Hf O Hf Hf O O Hf Hf O O O O Hf O O Hf O O O O Hf Hf Hf O Hf O O O O O Hf O O O O O Hf O Hf Hf O Hf O O O Hf O Hf O O O O O Hf O O O O Ba Tb Ba O Ba Ba Tb O O O O Ba Ba O O O", "tags": "10100011001001011011010010101011010110001111011001101101000110010101100012212221222112122222121212221112112111221111212111212122111122222121112111111111111111111", "positions_angstrom": [[4.945, 8.215, 11.53], [5.356, 6.507, 6.074], [5.487, 1.669, 9.41], [4.18, 5.397, 5.913], [1.628, 4.806, 5.841], [1.114, 8.47, 8.008], [4.732, 2.609, 10.52], [5.988, 7.309, 16.959], [8.049, 5.33, 6.286], [6.78, 2.412, 8.739], [2.713, 2.097, 12.438], [6.089, 2.103, 6.222], [2.906, 4.525, 8.137], [5.293, 1.28, 12.669], [0.042, 10.028, 6.209], [8.176, 3.182, 12.133], [4.933, 6.914, 12.458], [6.75, 5.894, 5.48], [2.864, 5.597, 9.377], [5.972, 9.268, 12.256], [1.043, 8.726, 6.416], [5.53, 7.881, 10.019], [2.514, 9.02, 5.856], [9.442, 9.755, 8.542], [0.309, 1.861, 9.652], [4.476, 9.098, 7.76], [1.741, 10.182, 12.686], [7.927, 3.803, 6.794], [10.467, 1.621, 12.588], [8.487, 1.21, 6.991], [0.282, 4.741, 10.624], [1.439, 1.015, 10.445], [0.017, 8.71, 9.166], [4.492, 5.178, 16.024], [3.513, 2.834, 6.2], [1.442, 1.129, 12.052], [8.932, 1.828, 11.876], [0.571, 7.324, 5.755], [4.574, 1.642, 6.573], [4.758, 7.742, 8.594], [4.287, 2.469, 12.105], [9.342, 1.606, 10.287], [6.065, 0.431, 10.272], [4.572, 3.828, 12.898], [0.358, 5.767, 6.194], [0.744, 3.38, 9.913], [0.837, 8.91, 10.562], [5.62, 6.753, 7.656], [9.351, 6.058, 8.72], [1.384, 5.823, 10.105], [9.261, 5.04, 9.995], [4.083, 9.208, 6.179], [3.779, 5.191, 10.616], [0.132, 4.987, 13.858], [9.804, 0.37, 7.413], [9.545, 7.458, 9.465], [4.896, 7.964, 5.455], [0.142, 5.61, 7.815], [4.504, 1.344, 8.178], [7.903, 0.574, 12.27], [3.475, 8.865, 11.239], [0.369, 1.413, 8.118], [4.37, 0.25, 5.755], [4.605, 6.424, 17.013], [9.456, 5.36, 5.459], [1.814, 7.582, 12.8], [3.315, 7.041, 8.76], [1.927, 8.812, 11.787], [6.357, 0.288, 11.874], [8.207, 6.273, 7.606], [3.06, 4.377, 6.514], [7.349, 2.369, 7.202], [8.32, 4.977, 20.403], [9.894, 5.162, 24.489], [6.398, 7.969, 24.544], [6.459, 7.654, 19.104], [1.148, 9.12, 24.113], [9.896, 10.412, 24.49], [8.145, 3.87, 24.118], [6.477, 9.042, 20.61], [1.146, 7.65, 22.723], [1.145, 5.126, 22.531], [2.895, 5.163, 24.485], [8.066, 6.38, 18.902], [1.673, 5.41, 14.345], [2.896, 1.287, 23.015], [4.687, 0.794, 18.775], [8.148, 9.119, 24.118], [6.393, 2.72, 24.545], [6.395, 1.283, 23.02], [1.146, 3.87, 24.113], [8.144, 2.399, 22.732], [9.888, 6.361, 20.863], [2.897, 6.536, 23.015], [8.16, 10.246, 20.356], [4.655, 10.376, 22.532], [8.032, 8.938, 18.562], [2.897, 7.973, 24.54], [4.652, 5.127, 22.533], [4.647, 3.87, 24.115], [2.82, 8.912, 20.723], [2.952, 5.995, 20.771], [1.083, 10.067, 20.397], [8.147, 7.649, 22.729], [9.57, 4.411, 18.844], [6.301, 1.02, 20.897], [8.145, 5.123, 22.535], [2.79, 7.536, 19.17], [9.912, 7.513, 18.888], [2.89, 1.913, 18.87], [4.649, 7.651, 22.727], [9.894, 1.284, 23.018], [6.342, 6.336, 20.84], [1.079, 0.89, 18.853], [9.966, 2.489, 17.241], [6.509, 2.893, 17.295], [8.146, 10.374, 22.535], [6.209, 2.209, 19.09], [6.396, 5.16, 24.492], [9.944, 0.955, 20.894], [1.129, 6.21, 18.939], [9.838, 3.647, 21.025], [1.145, 10.376, 22.531], [10.026, 2.358, 19.19], [9.899, 7.972, 24.541], [4.625, 10.055, 20.444], [4.65, 9.12, 24.116], [1.144, 2.399, 22.724], [0.877, 4.904, 20.476], [9.807, 8.992, 20.409], [4.719, 5.992, 18.673], [1.551, 3.394, 19.371], [6.398, 6.534, 23.019], [4.647, 2.401, 22.726], [9.896, 6.535, 23.017], [6.397, 10.41, 24.494], [2.898, 10.413, 24.484], [8.136, 1.358, 19.087], [2.894, 2.722, 24.539], [2.914, 0.964, 20.822], [4.812, 4.964, 20.417], [4.591, 8.56, 19.011], [9.897, 2.722, 24.542], [10.215, 9.457, 15.074], [0.364, 4.705, 12.218], [0.614, 1.282, 15.53], [3.139, 5.692, 12.694], [6.589, 4.905, 11.275], [10.219, 3.731, 14.74], [1.589, 4.615, 16.891], [4.851, 2.769, 15.527], [0.691, 7.663, 15.077], [2.808, 2.282, 16.915], [6.649, 3.854, 20.208], [9.716, 6.291, 14.147], [4.299, 3.278, 19.51], [8.012, 8.826, 15.956], [8.414, 4.539, 16.58], [1.197, 8.708, 18.766], [9.962, 7.214, 16.901], [3.128, 7.173, 17.071]]}, "structure_after_r2SCAN": {"cell_angstrom": [10.5, 10.5, 30.0], "elements": "Si Si Si O O O O O Si O O O O O O O O O Si O Si O O O Si O O O O O Si O Si O O Si Si O Si Si Si O O O Si O O O Si O O Si O Si Si O O O O O O O O Si O O O Si Si O Si Si Hf O O Hf Hf O Hf O O O O O O Hf O Hf O Hf Hf O O Hf Hf O O O O Hf O O Hf O O O O Hf Hf Hf O Hf O O O O O Hf O O O O O Hf O Hf Hf O Hf O O O Hf O Hf O O O O O Hf O O O O Ba Tb Ba O Ba Ba Tb O O O O Ba Ba O O O", "tags": "10100011001001011011010010101011010110001111011001101101000110010101100012212221222112122222121212221112112111221111212111212122111122222121112111111111111111111", "positions_angstrom": [[4.947, 8.179, 11.546], [5.356, 6.507, 6.074], [5.496, 1.652, 9.392], [4.18, 5.397, 5.913], [1.628, 4.806, 5.841], [1.114, 8.47, 8.008], [4.705, 2.589, 10.457], [5.416, 7.01, 16.503], [8.049, 5.33, 6.286], [6.78, 2.412, 8.739], [2.711, 2.066, 12.407], [6.089, 2.103, 6.222], [2.906, 4.525, 8.137], [5.26, 1.218, 12.593], [0.042, 10.028, 6.209], [8.071, 3.144, 12.114], [5.009, 6.91, 12.51], [6.75, 5.894, 5.48], [2.864, 5.598, 9.416], [5.997, 9.244, 12.234], [1.043, 8.726, 6.416], [5.526, 7.859, 10.023], [2.514, 9.02, 5.856], [9.442, 9.755, 8.542], [0.332, 1.891, 9.629], [4.476, 9.098, 7.76], [1.73, 10.156, 12.677], [7.927, 3.803, 6.794], [10.431, 1.561, 12.544], [8.487, 1.21, 6.991], [0.29, 4.693, 10.498], [1.43, 1.021, 10.43], [0.017, 8.71, 9.166], [3.985, 5.148, 15.208], [3.513, 2.834, 6.2], [1.427, 1.1, 12.035], [8.907, 1.843, 11.836], [0.571, 7.324, 5.755], [4.574, 1.642, 6.573], [4.758, 7.742, 8.594], [4.279, 2.428, 12.027], [9.352, 1.706, 10.252], [6.06, 0.396, 10.225], [4.625, 3.754, 12.829], [0.358, 5.767, 6.194], [0.817, 3.402, 9.713], [0.845, 8.888, 10.565], [5.62, 6.753, 7.656], [9.351, 6.058, 8.72], [1.351, 5.833, 10.064], [9.244, 4.99, 9.925], [4.083, 9.208, 6.179], [3.738, 5.221, 10.693], [-0.166, 4.837, 13.598], [9.804, 0.37, 7.413], [9.54, 7.458, 9.459], [4.896, 7.964, 5.455], [0.142, 5.61, 7.815], [4.504, 1.344, 8.178], [7.909, 0.552, 12.188], [3.483, 8.84, 11.264], [0.369, 1.413, 8.118], [4.37, 0.25, 5.755], [4.018, 6.166, 16.468], [9.456, 5.36, 5.459], [1.848, 7.531, 12.822], [3.315, 7.041, 8.76], [1.926, 8.758, 11.807], [6.362, 0.258, 11.824], [8.207, 6.273, 7.606], [3.06, 4.377, 6.514], [7.349, 2.369, 7.202], [7.751, 4.543, 19.934], [9.331, 4.708, 24.007], [5.834, 7.514, 24.062], [5.969, 7.263, 18.582], [0.585, 8.666, 23.631], [9.333, 9.957, 24.008], [7.582, 3.415, 23.636], [5.956, 8.616, 20.103], [0.583, 7.196, 22.241], [0.581, 4.671, 22.049], [2.332, 4.708, 24.003], [7.499, 5.909, 18.377], [1.333, 5.259, 14.17], [2.333, 0.832, 22.533], [4.141, 0.347, 18.312], [7.585, 8.664, 23.636], [5.83, 2.265, 24.063], [5.832, 0.828, 22.538], [0.582, 3.416, 23.631], [7.58, 1.944, 22.249], [9.298, 5.932, 20.385], [2.334, 6.082, 22.533], [7.629, 9.805, 19.884], [4.091, 9.921, 22.05], [7.555, 8.478, 18.066], [2.334, 7.518, 24.058], [4.088, 4.672, 22.051], [4.083, 3.415, 23.633], [2.242, 8.472, 20.244], [2.421, 5.586, 20.291], [0.523, 9.638, 19.914], [7.584, 7.195, 22.247], [9.118, 4.032, 18.415], [5.733, 0.566, 20.429], [7.582, 4.668, 22.053], [2.218, 7.122, 18.717], [9.342, 7.081, 18.439], [2.354, 1.48, 18.457], [4.085, 7.196, 22.245], [9.331, 0.829, 22.536], [5.766, 5.918, 20.304], [0.525, 0.468, 18.354], [9.328, 2.099, 16.818], [5.985, 2.515, 16.907], [7.582, 9.919, 22.053], [5.659, 1.773, 18.687], [5.832, 4.706, 24.01], [9.406, 0.514, 20.415], [0.596, 5.802, 18.509], [9.24, 3.2, 20.562], [0.581, 9.921, 22.049], [9.481, 1.929, 18.757], [9.336, 7.517, 24.059], [4.083, 9.597, 19.976], [4.087, 8.666, 23.634], [0.581, 1.944, 22.242], [0.293, 4.468, 20.01], [9.267, 8.551, 19.964], [4.03, 5.476, 18.023], [1.008, 2.935, 18.984], [5.834, 6.079, 22.537], [4.084, 1.946, 22.243], [9.332, 6.08, 22.534], [5.833, 9.956, 24.012], [2.334, 9.958, 24.001], [7.583, 0.945, 18.666], [2.331, 2.268, 24.057], [2.354, 0.508, 20.345], [4.242, 4.575, 19.901], [4.048, 8.065, 18.592], [9.333, 2.267, 24.06], [9.836, 9.079, 14.794], [0.223, 4.414, 12.046], [0.134, 0.832, 15.294], [3.238, 5.611, 13.02], [6.55, 4.932, 11.24], [9.869, 3.608, 14.5], [0.966, 4.183, 16.55], [4.317, 2.452, 15.246], [0.507, 7.381, 14.968], [2.274, 1.918, 16.516], [6.081, 3.431, 19.764], [9.43, 6.169, 13.705], [3.754, 2.842, 19.071], [7.636, 8.103, 15.213], [7.89, 4.119, 16.155], [0.627, 8.292, 18.262], [9.476, 6.713, 16.468], [2.539, 6.92, 16.528]]}, "notes_on_the_results": {"known_limit": "Where our DFT code holds a lanthanide's 4f shell in the core, it uses pslibrary's PAW files with an added f projector. That projector was set by agreement with VASP, so a repeat in VASP isn't wholly independent. "}, "run_times": ["melt and quench of 2 cells with the learned potential PET-MAD, 64 runs (161 atoms): 2,252 to 5,806 s each on 4 vCPUs (AMD EPYC, Intel Xeon).", "r²SCAN relaxation in our DFT code, 127 runs (161 atoms): 147 to 1,047 s each on 16 vCPUs (AMD EPYC, Intel Xeon).", "HSE06 single point in our DFT code, 4 runs (161 atoms): 501 to 868 s each on 16 vCPUs (AMD EPYC, Intel Xeon)."]}